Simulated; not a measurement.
{"film": "amorphous In–Ga–Zn oxide (In:Ga:Zn = 3:1:1)", "defect": "an oxygen vacancy", "method": "Plane-wave PAW DFT in VASP 6.6.1, with the potentials In_d, Ga_d_GW, Zn, O and H, at 450 eV, in a periodic amorphous cell of about 72 metal atoms, made self-consistent at the one k-point (¼, ¼, ¼). Each run begins with a rough one in PBEsol, which in a charged cell gives a BRMIX warning, as it starts from neutral atoms. Every run is a single point at a structure that r²SCAN relaxed in our DFT code, in a cell that a learned potential had quenched. A defect's structure is a minimum from a search about one site. It needn't be the lowest there, nor its charge the stable one. The cell has one defect for about 100 O, and a uniform background cancels any charge. Its O are matched to the perfect film's by the least movement, which also names any vacant site, and a distance from the defect is from the nearest of that site and its H. r²SCAN and LAK are meta-GGAs, and HSE06 is a screened hybrid. A quadrupole coupling, as NMR sees it, is C_Q = eQV_zz/h, where V_zz is the largest principal value in size of the electric field gradient at the nucleus, with the atoms at rest and no spin. η is that tensor's asymmetry, from 0 to 1, and near 1 the sign of C_Q means little. Q is 2.85783 for ²H, −25.58 for ¹⁷O, 772 for ¹¹⁵In, 107 for ⁷¹Ga and 122 for ⁶⁷Zn, in mb (Pyykkö, Mol. Phys. 116, 1328, 2018), the last good to 8%. The cores are frozen, so their polarisation is left out. The atoms described are any H, any hydroxyl's O, the nearest metal to any H on metal and, where electrons are trapped, the nearby metal or pair of metals whose spheres gain most s electrons in r²SCAN. Beside an H, those must also match the metals that hold the electrons in our DFT code. If that leaves no O or no metal, the most changed one is added, which is that within 4 Å whose 1s level the defect moves most, up or down. In, Ga and Zn count as bonded to O within 2.65, 2.35 and 2.5 Å, and to H within 2.45, 2.2 and 2.25, and H to O within 1.3.", "film's_making": "The film is modelled by 8 cubic, periodic and stoichiometric cells of 168 atoms, with no surface and no hydrogen of their own. A learned potential cooled each from a melt, at 10 K/ps from 1,900 to 700 K, at no pressure. r²SCAN relaxed the cells to zero pressure, though a cube keeps a shear stress of about 1 GPa, and aged them: it put a vacancy (neutral, and +2) or a proton at each O, or a hydride beside each metal atom, relaxed, undid that and relaxed again, and kept any form that was over 0.04 eV lower with no O–O or metal–metal bond. A wider search can still find lower ones. A sputtered or ALD film isn't made so, and its structure may differ.", "known_errors": "Against PySCF's r²SCAN with all electrons in 11 small molecules, the gradients at In, Ga and Zn were on average 10 to 12% too small with the usual potentials, and 2 to 4% with semicore ones, which free the next s and p shells. With either they were about 4% too small at O, and 3% too large at H. In four cells of amorphous InGaZnO₄, semicore potentials raised In's by 10%, Ga's by 9% and Zn's by 4%. No value here is corrected for that. In five defects' cells with the usual potentials, a cutoff of 600 eV or four k-points moved an element's in r²SCAN by under 1% on average. No larger cell was tried, and no second code has repeated a film.", "lab_check": "Against seven measured couplings of Zn, Ga and O in crystalline oxides and hydroxides, r²SCAN's median miss was 20%, which misses our bar of 15%, LAK's 20% and HSE06's 18%. r²SCAN's were 20 to 26% too small at three Ga, 43% at the one Zn, and up to 17% too large at three O. With semicore potentials, which we tried afterwards, its median miss was 18%. We found none at In or H, or in a film.", "series": "Quadrupole couplings: oxygen vacancies in amorphous In–Ga–Zn oxide (In:Ga:Zn = 3:1:1)", "cell": {"name": "cell 4, site 160", "atoms_with_no_defect": "In42 Ga14 Zn14 O98", "side_Å": 13.01, "film's_density_g/cm³": 6.27}, "charge": "0", "metals_about_the_vacant_site_in_the_perfect_film": "In3Ga", "atoms_within_4_Å_of_the_defect_or_described_below,_by_their_numbers_in_this_cell,_xyz_in_Å": "the vacant site: 0.00 0.00 0.00; In 34: -0.11 0.92 -1.84; In 24: 1.46 -1.56 -0.03; Ga 51: -0.59 -0.33 2.09; In 7: -1.91 -1.42 -0.58; O 113: 1.25 -0.84 1.99; In 31: 0.62 2.40 0.92; O 105: -2.26 -0.48 1.31; O 166: -2.25 0.41 -1.50; O 106: -0.70 -2.58 0.77; O 158: -1.08 2.55 -0.47; O 135: 1.77 2.07 -0.81; O 123: -0.11 1.38 2.60; Ga 44: -2.85 1.79 -0.49; O 133: 1.41 -2.51 -1.90; O 82: -0.37 -0.33 -3.48; O 87: 3.36 -0.80 -0.72; O 102: 2.68 1.99 1.70; In 4: 3.64 1.17 -0.11; O 137: -1.37 -3.17 -1.73; O 160: -1.09 -1.59 3.42; In 21: 1.95 0.91 3.37", "about_this_form": ["In r²SCAN this form's highest filled level lies over the conduction edge or within 0.3 eV of it, so in a larger cell the band may take its electrons.", "Ga 51 gains under 0.2 e of Bader charge in our DFT code's r²SCAN, or a tenth of the two trapped electrons, so it isn't counted as sharing them."], "nuclei": [{"nucleus": "¹⁷O of atom 113", "is": "the most changed O within 4 Å", "neighbours_(and_how_many_O_each_metal_has)": "Ga at 1.91 Å (4 O), In at 2.16 Å (5 O), In at 2.18 Å (6 O), In at 2.33 Å (6 O)", "from_the_defect_Å": 2.5, "in_the_perfect_film": "Ga at 1.99 Å (5 O), In at 2.11 Å (6 O), In at 2.15 Å (6 O), In at 2.24 Å (6 O)", "moved_from_there_Å": 0.23, "in_the_perfect_film_in_r²SCAN": {"C_Q_MHz": -1.35, "η": 0.67}, "C_Q_MHz": {"r²SCAN": 2.32, "LAK": 2.18, "HSE06": 2.29}, "η": {"r²SCAN": 0.47, "LAK": 0.38, "HSE06": 0.46}}, {"nucleus": "¹¹⁵In of atom 24", "is": "a metal with a share of the trapped electrons", "neighbours": "O at 2.10, 2.16, 2.16, 2.18 and 2.52 Å; nearest metal Ga at 3.19 Å", "from_the_defect_Å": 2.14, "in_the_perfect_film": "O at 2.09, 2.15, 2.16, 2.17, 2.19 and 2.50 Å; nearest metal Ga at 2.98 Å", "moved_from_there_Å": 0.13, "s_electrons_gained_in_r²SCAN": 0.06, "in_the_perfect_film_in_r²SCAN": {"C_Q_MHz": 187, "η": 0.92}, "C_Q_MHz": {"r²SCAN": -173, "LAK": -167, "HSE06": -181}, "η": {"r²SCAN": 0.66, "LAK": 0.77, "HSE06": 0.71}}, {"nucleus": "⁷¹Ga of atom 51", "is": "a metal that gains s electrons but holds little of the trapped ones", "neighbours": "O at 1.85, 1.85, 1.89 and 1.91 Å; nearest metal In at 2.95 Å", "from_the_defect_Å": 2.2, "in_the_perfect_film": "O at 1.88, 1.93, 1.98, 1.99 and 2.00 Å; nearest metal In at 2.94 Å", "moved_from_there_Å": 0.23, "s_electrons_gained_in_r²SCAN": 0.04, "in_the_perfect_film_in_r²SCAN": {"C_Q_MHz": -10.4, "η": 0.78}, "C_Q_MHz": {"r²SCAN": 27.6, "LAK": 27.6, "HSE06": 28.2}, "η": {"r²SCAN": 0.56, "LAK": 0.56, "HSE06": 0.57}}], "other_atoms_within_4_Å": {"columns": "the atom (and its neighbours), its distance from the defect in Å, C_Q in MHz in the perfect film in r²SCAN, the same here in r²SCAN, LAK and HSE06, and η here in r²SCAN", "rows": ["In 34 (5 O) 2.06 201 -207 -199 -218 0.82", "In 7 (5 O, was 6 O) 2.45 180 182 178 190 0.83", "In 31 (5 O, was 6 O) 2.64 -197 -142 -142 -150 0.82", "O 105 (InGa2, was In2Ga2) 2.66 3.13 4.54 4.32 4.64 0.73", "O 166 (In2Ga) 2.73 3.88 -4.02 -3.75 4.20 0.97", "O 106 (In4) 2.79 2.45 2.46 2.36 2.49 0.52", "O 158 (In3Ga) 2.81 2.53 -3.31 -3.19 -3.41 0.94", "O 135 (In3Ga, was In2Ga) 2.85 3.57 1.93 1.84 2.03 0.15", "O 123 (In2Ga) 2.95 3.08 4.02 3.76 4.09 0.26", "Ga 44 (4 O) 3.40 33.3 34.6 34.7 35.5 0.41", "O 133 (In4) 3.45 -2.79 -2.73 -2.53 -2.85 0.23", "O 82 (In3) 3.52 4.86 5.03 4.66 5.27 0.17", "O 87 (In3Zn) 3.53 -2.15 2.53 2.32 2.65 0.73", "O 102 (In3Zn) 3.75 2.62 2.30 2.14 2.38 0.73", "In 4 (5 O) 3.83 167 200 198 211 0.56", "O 137 (In4) 3.87 -2.29 -2.21 -2.18 -2.24 0.67", "O 160 (In3Ga) 3.92 1.74 1.98 1.91 2.04 0.42", "In 21 (6 O) 4.00 220 257 254 268 0.69"]}, "run_times": ["r²SCAN ground state, with core levels and field gradients, in VASP, 2 runs (167 to 168 atoms): 637 to 842 s each on 16 vCPUs (AMD EPYC).", "LAK ground state, with core levels and field gradients, in VASP (167 atoms): 777 s on 16 vCPUs (Intel Xeon).", "HSE06 ground state, with core levels and field gradients, in VASP (167 atoms): 4,745 s on 16 vCPUs (AMD EPYC)."]}